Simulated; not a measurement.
{"formula": "V12CoAl3", "space_group": "Pmmm", "property": "relaxed structure and formation energy", "method": {"name": "r²SCAN", "program": "dft", "known_error": "On magnetic metals in our tests, it missed measured formation enthalpies by 0.08 eV per atom and volumes by 2% on average. Its competing phases and elements may have used any of our builds. Put on one zero, their energies agreed within 0.13 meV per atom in nine of ten, but about one magnetic run in fifty ended in another state."}, "notes": ["A learned potential took the relaxation's first steps, and DFT finished it. No distortion of lower symmetry was looked for, except any that an order of spins or orbitals brings, so the crystal may be unstable against one.", "The hull is built from a list of measured and predicted phases of these elements, in the same method. Most of those were relaxed by a learned potential and then loosely by DFT, which in a few left the potential's cell as it was.", "In our tests the cohesive energies of 22 transition metals missed by 0.4 eV per atom on average, and a compound carries its elements' errors in proportion.", "The states at the Fermi level are averaged over about 0.1 eV.", "A label such as V1 counts that element's sites, in the structure's order.", "The formation energy is relative to bcc V, ferromagnetic fcc Co (lower in r²SCAN than its usual form) and fcc Al.", "Our list of phases has no other structure of this formula, so none was compared.", "r²SCAN puts the magnetic metals Cr, Fe and Co too low in energy beside many of their compounds, so one that has been made can seem unstable, most of all where that element is among its competing phases. In our tests, the formation energies of CoSb, Co₂P, Zr₂Co, HfCo₂, FeGe, FeSi and Cr₃Si lay about 0.1 to 0.2 eV per atom above measured ones, but those of Pt's alloys with Cr or Fe (CrPt₃, FePt, FePt₃ and Fe₃Pt) lay about as far below."], "caution": "Some of these results are doubtful; see the notes after them.", "values": {"formation_energy_eV_per_atom": -0.169, "energy_above_hull_meV_per_atom": 79, "cohesive_energy_eV_per_atom": 4.64, "band_gap_eV": 0.0, "states_at_fermi_level_per_eV_per_atom": 1.15, "unenhanced_sommerfeld_coefficient_mJ_per_K2_per_mol_of_atoms": 2.72, "density_g_per_cm3": 5.87, "volume_Å3_per_atom": 13.27, "magnetic_order": "antiferromagnetic", "kind_of_order_is_decided_in_this_method": false, "net_moment_μB_per_formula_unit": 0.0, "dimensions_of_bonding": 3, "is_polar": false, "nearest_neighbours_Å": {"V–V": 2.18, "V–Co": 2.57, "V–Al": 2.62}, "neighbours": {"V1 and V3": "10 V (2 at 2.18 to 2.41 and 8 at 2.85 to 2.89 Å), 2 Co at 2.60 to 2.63 Å and 2 Al at 2.66 to 2.69 Å", "V2": "10 V (2 at 2.25 to 2.47 and 8 at 2.90 to 3.01 Å) and 4 Al (2 at 2.65 and 2 at 2.66 Å)", "V4": "10 V (2 at 2.41 to 2.53 and 8 at 2.88 to 2.90 Å) and 4 Al (2 at 2.62 and 2 at 2.68 Å)", "V5": "10 V (2 at 2.29 to 2.43 and 8 at 2.85 to 3.01 Å), 1 Co at 2.57 Å and 3 Al (2 at 2.65 and 1 at 2.72 Å)", "Co": "12 V (4 at 2.57, 4 at 2.60 and 4 at 2.63 Å) [distorted icosahedron]", "Al1": "12 V (4 at 2.66, 4 at 2.68 and 4 at 2.72 Å) [icosahedron]", "Al2": "12 V at 2.62 to 2.69 Å [icosahedron]"}, "lowest_mixture_of_other_formulas": [{"formula": "V3Al", "space_group": "Fm-3m", "share_of_atoms": 0.75, "formation_energy_eV_per_atom": -0.278, "structure_is_from": "our own calculations"}, {"formula": "V3Co", "space_group": "Pm-3n", "share_of_atoms": 0.25, "formation_energy_eV_per_atom": -0.16, "structure_is_from": "the Materials Project"}], "energy_above_that_mixture_meV_per_atom": 79}, "structure": {"cell": {"a": 4.72, "b": 4.719, "c": 9.535}, "sites": [["V", "2m", 0, 0.2559, 0], ["V", "2n", 0, 0.2386, 0.5], ["V", "2s", 0.5, 0, 0.1145], ["V", "2s", 0.5, 0, 0.3675], ["V", "4x", 0.257, 0.5, 0.2417], ["Co", "1f", 0.5, 0.5, 0], ["Al", "1h", 0.5, 0.5, 0.5], ["Al", "2q", 0, 0, 0.2489]], "relaxed_in": "r²SCAN", "before_relaxation": {"source": "a calculated one from the Alexandria database", "space_group": "Pmmm", "cell": {"a": 4.745, "b": 4.753, "c": 9.586}, "sites": [["V", "2m", 0, 0.2551, 0], ["V", "2n", 0, 0.2396, 0.5], ["V", "2s", 0.5, 0, 0.1164], ["V", "2s", 0.5, 0, 0.3686], ["V", "4x", 0.2558, 0.5, 0.2416], ["Co", "1f", 0.5, 0.5, 0], ["Al", "1h", 0.5, 0.5, 0.5], ["Al", "2q", 0, 0, 0.2497]]}}, "notes_on_the_results": {"notes": ["The relaxed crystal is itself among the listed phases, one from Alexandria.", "The magnetic order is undecided, since the lowest states are too close to rank with confidence. DFT often gives a metal weak moments that the real one lacks, so this one's may not be real."]}, "run_times": {"relaxation_and_ground_state": ["The learned potential PET-OMat, first guess at the structure, which DFT may not use (16 atoms): 7 s on 4 vCPUs (AMD EPYC).", "r²SCAN single point, 3 runs (16 atoms): from 16 s (196 k-points, light settings) to 42 s (48 k-points, spin-polarised) on 4 vCPUs (AMD EPYC), summing to 78 s.", "r²SCAN single point, 16 runs: from 15 s (16 atoms, 448 k-points) to 77 s (16 atoms, 448 k-points, spin-polarised) on 16 vCPUs (AMD EPYC), summing to 8.9 min.", "r²SCAN relaxation (16 atoms, 180 k-points, 6 steps): 16 s on 16 vCPUs (AMD EPYC).", "r²SCAN single point with band energies (16 atoms, 448 k-points, bands at 207 k-points, spin-polarised): 93 s on 16 vCPUs (AMD EPYC).", "Together these used 3.0 vCPU-hours."]}}